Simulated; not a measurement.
{"formula": "Ca2Ga2O5", "space_group": "Ima2", "property": "surface energy and band edges", "of": {"face": "(0 1 0)", "termination": "half a plane of O, with O at 0.68 Å beneath it as cut"}, "method": {"name": "r²SCAN on a slab, with HSE06 for the band edges that are marked so", "program": "dft", "known_error": "In our tests on ten faces, ionisation energies were on average 0.4 eV off in HSE06 and 0.8 in r²SCAN, and up to 1.1 and 1.7 too low (MgO), and seven faces' affinities 0.3 and 0.4 eV off on average, and up to 0.9 and 1.2; the surface energy is untested."}, "notes": ["The band edges are the crystal's own, and leave out the face's states in the gap.", "The cut leaves half of one plane on each side, and a face that ends in a whole plane can have very different values.", "The cut breaks 15.4 Ca–O (2.31 to 2.52 Å) and 7.7 Ga–O (1.88 to 1.95 Å) bonds per nm², for the two new faces together.", "The slab is bare and stoichiometric. A learned potential (PET-OMat) chose its cut and starting positions, from which r²SCAN relaxed it, with its middle held. A reconstruction may have been missed.", "The remaining notes are on the crystal's structure and ground state.", "The gap in r²SCAN is typically 20 to 30% too narrow, by our tests."], "values": {"surface_energy_J_per_m2": 1.32, "ionisation_energy_eV": 6.52, "electron_affinity_eV": 3.52, "ionisation_energy_hse06_eV": 7.21, "electron_affinity_hse06_eV": 3.19, "gap_at_face_eV": 2.7, "filled_surface_states_above_valence_top_eV": 0.16, "empty_surface_states_below_conduction_bottom_eV": 0.14, "tensile_surface_stress_averaged_over_directions_N_per_m": 0.4, "outer_atoms_move_out_from_slab_middle_A": {"O": -0.32}}, "structure": {"cell": {"a": 14.581, "b": 5.57, "c": 5.351}, "sites": [["Ca", "8c", 0.1071, 0.0276, 0], ["Ga", "4a", 0, 0, 0.4884], ["Ga", "4b", 0.25, 0.5706, 0.0354], ["O", "4b", 0.25, 0.6238, 0.3855], ["O", "8c", 0.0142, 0.7458, 0.2401], ["O", "8c", 0.1411, 0.0702, 0.4581]], "relaxed_in": "r²SCAN", "starting_structure": "a calculated one from the Materials Project", "slab": {"atoms": 108, "thickness_A": 16.7, "surface_cell": {"a": 5.35, "b": 14.58, "gamma": 90.0}}}, "ground_state": {"method": "r²SCAN", "program": "dft", "energy_above_hull_meV_per_atom": 9, "magnetic_order": "none"}, "notes_on_the_results": {"notes": ["Another cut of this face gives 1.36 J/m²."]}, "run_times": {"this_property": ["The learned potential PET-OMat, first guess at the structure, which DFT may not use (18 atoms): 9 s on 4 vCPUs (Intel Xeon).", "The learned potential PET-OMat, screening and relaxations of candidate slabs, 4 runs (at most 128 atoms): from 1.7 min (1 face) to 6.5 min (12 faces) on 16 vCPUs, summing to 13 min.", "r²SCAN relaxation in a fixed cell, 6 runs (cell with vacuum): from 3.9 min (72 atoms, 4 k-points, 8 steps) to 67 min (108 atoms, 4 k-points, 22 steps) on 16 vCPUs, summing to 1.9 h.", "r²SCAN single point, 20 runs: from 20 s (36 atoms, 42 k-points) to 25 min (108 atoms, 42 k-points, cell with vacuum) on 16 vCPUs, summing to 1.9 h.", "r²SCAN single point, 6 runs: from 18 s (18 atoms, 63 k-points) to 2.6 min (72 atoms, 3 k-points, cell with vacuum) on 4 vCPUs (AMD EPYC), summing to 6.7 min.", "r²SCAN single point, 2 runs (180 atoms, 28 k-points, cell with vacuum): 38 min each on 32 vCPUs (AMD EPYC).", "r²SCAN single point with band energies, 3 runs (108 atoms, cell with vacuum): from 7.4 min (8 k-points, bands at 18 k-points) to 12 min (6 k-points, bands at 17 k-points) on 16 vCPUs (AMD EPYC), summing to 27 min.", "r²SCAN single point with band energies, 2 runs (18 atoms, 32 k-points, bands at 1 k-point): 7 to 9 s each on 4 vCPUs (AMD EPYC).", "HSE06 single point, 4 runs: from 28 s (18 atoms, 32 k-points) to 44 min (72 atoms, 4 k-points, cell with vacuum) on 16 vCPUs, summing to 92 min.", "Together these used 137 vCPU-hours.", "These runs were for 7 cuts of its faces together."]}}